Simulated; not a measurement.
{"material": "amorphous Zr₀.₆Dy₀.₄O₁.₅₄N₀.₁₇ on Ge", "family": "amorphous insulators on silicon, germanium and other cubic channels", "design": {"channel": "Ge", "host": "Zr", "guest": "Dy", "share": 0.4, "nitrogen": 0.1}, "what": "one periodic stack of partly crystallised Zr₀.₆Dy₀.₄O₁.₅₄N₀.₁₇ and Ge(001), with two interfaces", "formula": "Dy18Zr27Ge88N10O82", "method": "A stack is periodic, with two abrupt interfaces on Ge(001), and has no native oxide, interlayer, hydrogen or fixed charge. The insulator has just enough extra anions to take the electrons of the faces' cut bonds. The insulator was melted and quenched between the faces by the learned potential PET-MAD, with every mass set to 25 u, under restraints that keep the channel whole, its back bonds free of anions, the anions apart and the film unpolarised. Then r²SCAN relaxed it for up to about eight steps at one k-point, with the channel's inner planes held, and lined up the two sides by the potentials at their atoms. The insulator's edges are medians over 6 cells of the glass alone, which PET-MAD quenched and r²SCAN relaxed. They are from PBE0 with 1/ε∞ of exact exchange, in one snapshot of PET-MAD's zero-point and 300 K vibrations. The channel's edges are HSE06's at r²SCAN's lattice, with the valence edge raised as spin–orbit coupling raises r²SCAN's. The code is our DFT code, but for the channel's lattice and spin–orbit shift and the glass's ε∞, which are VASP's.", "check_against_measurements": {"summary": "This method failed its check, against internal photoemission from one group on 12 channels and photoemission from seven groups on silicon. Between channels, a change in the insulator's conduction edge over the channel's valence edge was 0.68 eV off (root mean square), where 0.5 was allowed and predicting no change gives 0.70. A change of insulator was 0.69 eV off for electrons, against 0.64, and 0.87 for holes, against 0.92. Without silica, both were about twice as far off as predicting no change. Against internal photoemission, the conduction edges of insulators other than silica lay 0.5 eV too low on silicon, on average, and 0.5 eV too high on germanium. Barriers for holes were 0.7 eV too high on average, and Al₂O₃'s and HfO₂'s on silicon 0.9 to 2.3 eV too high. Nine of the alloy channels weren't compared, SiGe among them. The channel's gap, which the barrier for electrons subtracts, is unchecked, as are the density, the permittivity and the bonds.", "properties": {}}, "known_limit": "Where our DFT code holds a lanthanide's 4f shell in the core, it uses pslibrary's PAW files with an added f projector. That projector was set by agreement with VASP, so a repeat in VASP isn't wholly independent.", "caveats": ["The potential feels no long-range field, and it sets where the ions near the interface end up, and so the interface's dipole. Melting eight pairs again in r²SCAN moved their mean barriers by up to 0.7 eV, and the standard errors leave that out.", "A stack has a gap if r²SCAN gives it over 0.3 eV at its one k-point. The others are averaged in, and the mean is unsound if they are the majority.", "The learned potential treated Dy as Y. DFT has Dy with its 4f shell in the core, so the edges leave out any 4f levels.", "By our own rule, a cell is partly crystallised if its cations' strongest Bragg peak is over half a perfect crystal's. Glassy ones have 0.15 to 0.4 of it, and some lie between.", "The hybrid's gaps of these glasses can miss those of real films by about 2 eV either way. Silica's is 9.9 eV against a measured 8.9 (Afanas'ev and Stesmans, 2000)."], "this_stack": {"electron_barrier_ev": 1.969, "hole_barrier_ev": 2.111, "r2scan_gap_at_one_k_point_ev": 0.635}, "mean_of_all_stacks": {"electron_barrier_ev": 2.096, "hole_barrier_ev": 1.983, "percent_with_a_gap": 60.0}, "partly_crystallised": true, "strongest_bragg_peak_of_the_cations": 0.586, "mean_atom_of_the_channel_faces": {"bonds_to_insulator_anions": 1.938, "bonds_to_insulator_cations": 0.0, "bonds_along_the_face": 0.0, "share_with_under_four_bonds": 0.062}, "largest_force_left_ev_angstrom": 0.672, "quench_ps": 13.8, "structure_from_learned_potential": {"lattice_angstrom": [[11.361, 0.0, 0.0], [0.0, 11.361, 0.0], [0.0, 0.0, 31.347]], "sites_fractional": [["Ge", 0.9702, 0.0064, 0.4561], ["Ge", 0.285, 0.2814, 0.456], ["Ge", 0.0398, 0.5382, 0.4661], ["Ge", 0.2451, 0.7544, 0.4621], ["Ge", 0.559, 0.0282, 0.4619], ["Ge", 0.748, 0.2377, 0.4455], ["Ge", 0.4932, 0.4769, 0.4488], ["Ge", 0.776, 0.7821, 0.4556], ["Ge", 0.1345, 0.3906, 0.412], ["Ge", 0.3888, 0.1217, 0.416], ["Ge", 0.1255, 0.8874, 0.4154], ["Ge", 0.3789, 0.635, 0.4129], ["Ge", 0.6362, 0.3801, 0.4041], ["Ge", 0.8764, 0.1243, 0.4003], ["Ge", 0.6357, 0.884, 0.4084], ["Ge", 0.8926, 0.6336, 0.4147], ["Ge", 0.0098, 0.2593, 0.3639], ["Ge", 0.2555, 0.0046, 0.3672], ["Ge", 0.0071, 0.7576, 0.3656], ["Ge", 0.2557, 0.5084, 0.3639], ["Ge", 0.5002, 0.249, 0.3641], ["Ge", 0.7511, 0.9995, 0.3592], ["Ge", 0.5045, 0.7553, 0.3654], ["Ge", 0.7635, 0.5118, 0.3644], ["Ge", 0.125, 0.125, 0.3171], ["Ge", 0.375, 0.375, 0.3171], ["Ge", 0.125, 0.625, 0.3171], ["Ge", 0.375, 0.875, 0.3171], ["Ge", 0.625, 0.125, 0.3171], ["Ge", 0.875, 0.375, 0.3171], ["Ge", 0.625, 0.625, 0.3171], ["Ge", 0.875, 0.875, 0.3171], ["Ge", 0.0, 0.0, 0.2718], ["Ge", 0.25, 0.25, 0.2718], ["Ge", 0.0, 0.5, 0.2718], ["Ge", 0.25, 0.75, 0.2718], ["Ge", 0.5, 0.0, 0.2718], ["Ge", 0.75, 0.25, 0.2718], ["Ge", 0.5, 0.5, 0.2718], ["Ge", 0.75, 0.75, 0.2718], ["Ge", 0.125, 0.375, 0.2265], ["Ge", 0.375, 0.125, 0.2265], ["Ge", 0.125, 0.875, 0.2265], ["Ge", 0.375, 0.625, 0.2265], ["Ge", 0.625, 0.375, 0.2265], ["Ge", 0.875, 0.125, 0.2265], ["Ge", 0.625, 0.875, 0.2265], ["Ge", 0.875, 0.625, 0.2265], ["Ge", 0.0, 0.25, 0.1812], ["Ge", 0.25, 0.0, 0.1812], ["Ge", 0.0, 0.75, 0.1812], ["Ge", 0.25, 0.5, 0.1812], ["Ge", 0.5, 0.25, 0.1812], ["Ge", 0.75, 0.0, 0.1812], ["Ge", 0.5, 0.75, 0.1812], ["Ge", 0.75, 0.5, 0.1812], ["Ge", 0.125, 0.125, 0.1359], ["Ge", 0.375, 0.375, 0.1359], ["Ge", 0.125, 0.625, 0.1359], ["Ge", 0.375, 0.875, 0.1359], ["Ge", 0.625, 0.125, 0.1359], ["Ge", 0.875, 0.375, 0.1359], ["Ge", 0.625, 0.625, 0.1359], ["Ge", 0.875, 0.875, 0.1359], ["Ge", 0.9971, 0.0048, 0.0905], ["Ge", 0.2437, 0.2562, 0.0902], ["Ge", 0.9981, 0.5041, 0.0893], ["Ge", 0.2481, 0.7531, 0.0883], ["Ge", 0.4988, 0.0038, 0.0884], ["Ge", 0.7465, 0.2517, 0.0882], ["Ge", 0.4954, 0.5051, 0.0917], ["Ge", 0.7452, 0.7567, 0.092], ["Ge", 0.1232, 0.3832, 0.0418], ["Ge", 0.3695, 0.1335, 0.046], ["Ge", 0.1209, 0.8819, 0.0451], ["Ge", 0.3781, 0.6283, 0.0432], ["Ge", 0.6177, 0.3845, 0.0466], ["Ge", 0.8723, 0.1247, 0.0423], ["Ge", 0.6342, 0.8843, 0.0432], ["Ge", 0.8728, 0.6377, 0.0486], ["Ge", 0.0059, 0.244, 0.9975], ["Ge", 0.2279, 0.0279, 0.0011], ["Ge", 0.987, 0.7651, 0.0014], ["Ge", 0.276, 0.484, 0.9961], ["Ge", 0.4828, 0.27, 0.002], ["Ge", 0.7901, 0.9683, 0.9944], ["Ge", 0.5254, 0.74, 0.0007], ["Ge", 0.7335, 0.527, 0.006], ["Zr", 0.3506, 0.4173, 0.9007], ["Zr", 0.005, 0.2939, 0.5115], ["O", 0.4988, 0.5169, 0.8925], ["O", 0.2385, 0.3313, 0.6307], ["O", 0.768, 0.9072, 0.5705], ["O", 0.4606, 0.2894, 0.8765], ["Zr", 0.5643, 0.5918, 0.7522], ["Dy", 0.0228, 0.4926, 0.588], ["O", 0.7767, 0.0229, 0.8614], ["Dy", 0.3806, 0.8991, 0.9049], ["Dy", 0.6386, 0.1399, 0.9074], ["O", 0.7346, 0.2415, 0.643], ["Zr", 0.1084, 0.369, 0.6772], ["Dy", 0.4848, 0.8197, 0.6533], ["O", 0.1618, 0.6339, 0.4838], ["O", 0.2494, 0.0307, 0.86], ["N", 0.5056, 0.4469, 0.7157], ["O", 0.862, 0.9045, 0.4771], ["O", 0.769, 0.2445, 0.721], ["Zr", 0.131, 0.9039, 0.841], ["O", 0.0961, 0.321, 0.5681], ["O", 0.8679, 0.2691, 0.5548], ["Zr", 0.8537, 0.3837, 0.757], ["Zr", 0.5258, 0.269, 0.5302], ["Dy", 0.8673, 0.9025, 0.6337], ["O", 0.3972, 0.1504, 0.5365], ["O", 0.5662, 0.1558, 0.7126], ["O", 0.6222, 0.461, 0.6337], ["Dy", 0.1223, 0.1522, 0.9075], ["N", 0.3901, 0.0243, 0.6606], ["Zr", 0.0208, 0.8901, 0.7318], ["Zr", 0.6038, 0.411, 0.845], ["N", 0.0414, 0.0118, 0.7904], ["Zr", 0.2593, 0.2528, 0.5692], ["O", 0.7058, 0.4888, 0.7871], ["O", 0.2859, 0.8137, 0.5131], ["O", 0.2116, 0.3098, 0.8858], ["O", 0.0022, 0.7922, 0.871], ["O", 0.5228, 0.9251, 0.5919], ["Dy", 0.8611, 0.3977, 0.9052], ["O", 0.7308, 0.5383, 0.8693], ["Zr", 0.8993, 0.1773, 0.6683], ["N", 0.8934, 0.8618, 0.9691], ["O", 0.2692, 0.3969, 0.7067], ["N", 0.4224, 0.3554, 0.4754], ["O", 0.6657, 0.9362, 0.6655], ["Dy", 0.4124, 0.1403, 0.8319], ["Dy", 0.6301, 0.901, 0.8272], ["O", 0.6173, 0.6846, 0.6977], ["O", 0.6367, 0.6912, 0.6054], ["Zr", 0.5347, 0.5466, 0.5806], ["O", 0.2311, 0.98, 0.7273], ["Dy", 0.8216, 0.6409, 0.8158], ["O", 0.4909, 0.2774, 0.6496], ["O", 0.5316, 0.9389, 0.5085], ["O", 0.5605, 0.19, 0.9653], ["Dy", 0.7356, 0.8438, 0.7249], ["O", 0.2485, 0.7791, 0.8811], ["O", 0.1355, 0.6519, 0.591], ["Zr", 0.6654, 0.1512, 0.7676], ["O", 0.3165, 0.7321, 0.6781], ["O", 0.6707, 0.7368, 0.7847], ["O", 0.6343, 0.6336, 0.9793], ["O", 0.0722, 0.6781, 0.9688], ["O", 0.0045, 0.3098, 0.73], ["Zr", 0.3846, 0.4162, 0.654], ["O", 0.5601, 0.2698, 0.8009], ["O", 0.7513, 0.0142, 0.9423], ["O", 0.4609, 0.8742, 0.7262], ["O", 0.8413, 0.739, 0.6708], ["Dy", 0.5744, 0.0927, 0.6344], ["O", 0.5144, 0.0188, 0.875], ["N", 0.3835, 0.5696, 0.6132], ["O", 0.5245, 0.0351, 0.7876], ["Dy", 0.6126, 0.6659, 0.9051], ["O", 0.974, 0.2656, 0.9429], ["Zr", 0.6248, 0.8149, 0.5518], ["O", 0.3388, 0.1748, 0.7647], ["O", 0.4902, 0.7643, 0.8577], ["O", 0.4885, 0.7892, 0.949], ["Dy", 0.8026, 0.0839, 0.5432], ["O", 0.8017, 0.4613, 0.9635], ["Zr", 0.0963, 0.3969, 0.8383], ["Zr", 0.3009, 0.7894, 0.7395], ["Dy", 0.1463, 0.1639, 0.7537], ["Dy", 0.1218, 0.646, 0.9051], ["O", 0.9524, 0.4768, 0.7991], ["Zr", 0.3588, 0.6659, 0.8301], ["Zr", 0.2983, 0.6859, 0.5672], ["O", 0.3075, 0.8255, 0.6019], ["O", 0.7043, 0.736, 0.502], ["Zr", 0.7526, 0.3505, 0.591], ["O", 0.8897, 0.0844, 0.6155], ["O", 0.7113, 0.2982, 0.8805], ["O", 0.973, 0.0972, 0.5028], ["O", 0.2277, 0.085, 0.5909], ["N", 0.3992, 0.6615, 0.7674], ["O", 0.9032, 0.7908, 0.7606], ["O", 0.1266, 0.7436, 0.7235], ["Zr", 0.9077, 0.1007, 0.825], ["O", 0.1928, 0.3358, 0.7913], ["O", 0.4704, 0.4962, 0.8114], ["Zr", 0.1515, 0.7144, 0.6567], ["O", 0.7722, 0.4727, 0.7033], ["O", 0.2688, 0.0004, 0.9483], ["O", 0.8349, 0.5114, 0.606], ["O", 0.1952, 0.2499, 0.5019], ["O", 0.2348, 0.8025, 0.8022], ["O", 0.0022, 0.018, 0.8802], ["Zr", 0.4177, 0.0455, 0.7244], ["Zr", 0.2052, 0.0201, 0.6519], ["N", 0.0805, 0.8811, 0.6552], ["O", 0.1083, 0.1536, 0.6818], ["Zr", 0.6298, 0.3388, 0.6878], ["O", 0.634, 0.4152, 0.5469], ["O", 0.9635, 0.3233, 0.6418], ["O", 0.4782, 0.6813, 0.5433], ["O", 0.8952, 0.9925, 0.7], ["O", 0.3798, 0.3692, 0.9727], ["O", 0.4119, 0.3608, 0.57], ["O", 0.8681, 0.3101, 0.4691], ["O", 0.0819, 0.5365, 0.6615], ["O", 0.2509, 0.5293, 0.8563], ["O", 0.8164, 0.2379, 0.7976], ["O", 0.7535, 0.0008, 0.7791], ["Dy", 0.3656, 0.9661, 0.5527], ["O", 0.7487, 0.787, 0.8738], ["Zr", 0.7448, 0.6005, 0.6554], ["N", 0.0002, 0.4771, 0.5157], ["Zr", 0.8694, 0.8987, 0.9006], ["O", 0.1229, 0.1398, 0.9829], ["O", 0.0025, 0.2451, 0.852], ["N", 0.6561, 0.1488, 0.484], ["Dy", 0.3757, 0.3762, 0.7646], ["O", 0.0101, 0.5031, 0.8828], ["O", 0.6409, 0.1841, 0.5717], ["O", 0.2544, 0.5299, 0.943]]}, "structure_after_r2scan": {"lattice_angstrom": [[11.361, 0.0, 0.0], [0.0, 11.361, 0.0], [0.0, 0.0, 31.347]], "sites_fractional": [["Ge", 0.9619, 0.9948, 0.4545], ["Ge", 0.2764, 0.2693, 0.4546], ["Ge", 0.034, 0.5214, 0.462], ["Ge", 0.2368, 0.7432, 0.4589], ["Ge", 0.5544, 0.0128, 0.4607], ["Ge", 0.7427, 0.2258, 0.4449], ["Ge", 0.4784, 0.4643, 0.4456], ["Ge", 0.7701, 0.7698, 0.4537], ["Ge", 0.1325, 0.3815, 0.4102], ["Ge", 0.3871, 0.1143, 0.4157], ["Ge", 0.1218, 0.8829, 0.4144], ["Ge", 0.3724, 0.6294, 0.4106], ["Ge", 0.6357, 0.3754, 0.4056], ["Ge", 0.8717, 0.1173, 0.3996], ["Ge", 0.6333, 0.8747, 0.4073], ["Ge", 0.8903, 0.6264, 0.4139], ["Ge", 0.0053, 0.2538, 0.3631], ["Ge", 0.2534, 0.002, 0.3661], ["Ge", 0.0032, 0.7537, 0.3649], ["Ge", 0.2509, 0.5028, 0.3624], ["Ge", 0.498, 0.2467, 0.3644], ["Ge", 0.7468, 0.994, 0.3583], ["Ge", 0.501, 0.7505, 0.3639], ["Ge", 0.7597, 0.5079, 0.3641], ["Ge", 0.125, 0.125, 0.3171], ["Ge", 0.375, 0.375, 0.3171], ["Ge", 0.125, 0.625, 0.3171], ["Ge", 0.375, 0.875, 0.3171], ["Ge", 0.625, 0.125, 0.3171], ["Ge", 0.875, 0.375, 0.3171], ["Ge", 0.625, 0.625, 0.3171], ["Ge", 0.875, 0.875, 0.3171], ["Ge", 0.0, 0.0, 0.2718], ["Ge", 0.25, 0.25, 0.2718], ["Ge", 0.0, 0.5, 0.2718], ["Ge", 0.25, 0.75, 0.2718], ["Ge", 0.5, 0.0, 0.2718], ["Ge", 0.75, 0.25, 0.2718], ["Ge", 0.5, 0.5, 0.2718], ["Ge", 0.75, 0.75, 0.2718], ["Ge", 0.125, 0.375, 0.2265], ["Ge", 0.375, 0.125, 0.2265], ["Ge", 0.125, 0.875, 0.2265], ["Ge", 0.375, 0.625, 0.2265], ["Ge", 0.625, 0.375, 0.2265], ["Ge", 0.875, 0.125, 0.2265], ["Ge", 0.625, 0.875, 0.2265], ["Ge", 0.875, 0.625, 0.2265], ["Ge", 0.0, 0.25, 0.1812], ["Ge", 0.25, 0.0, 0.1812], ["Ge", 0.0, 0.75, 0.1812], ["Ge", 0.25, 0.5, 0.1812], ["Ge", 0.5, 0.25, 0.1812], ["Ge", 0.75, 0.0, 0.1812], ["Ge", 0.5, 0.75, 0.1812], ["Ge", 0.75, 0.5, 0.1812], ["Ge", 0.125, 0.125, 0.1359], ["Ge", 0.375, 0.375, 0.1359], ["Ge", 0.125, 0.625, 0.1359], ["Ge", 0.375, 0.875, 0.1359], ["Ge", 0.625, 0.125, 0.1359], ["Ge", 0.875, 0.375, 0.1359], ["Ge", 0.625, 0.625, 0.1359], ["Ge", 0.875, 0.875, 0.1359], ["Ge", 0.9994, 0.0014, 0.0903], ["Ge", 0.2467, 0.2514, 0.0902], ["Ge", 0.0009, 0.5001, 0.0894], ["Ge", 0.2496, 0.7493, 0.0887], ["Ge", 0.5018, 0.9998, 0.0888], ["Ge", 0.7491, 0.2477, 0.0885], ["Ge", 0.4984, 0.5014, 0.091], ["Ge", 0.7486, 0.7518, 0.0911], ["Ge", 0.1243, 0.3754, 0.0415], ["Ge", 0.3705, 0.1249, 0.0455], ["Ge", 0.12, 0.8738, 0.0447], ["Ge", 0.3759, 0.6218, 0.0422], ["Ge", 0.6203, 0.3768, 0.0455], ["Ge", 0.8707, 0.116, 0.0416], ["Ge", 0.6322, 0.877, 0.0422], ["Ge", 0.8755, 0.6296, 0.0469], ["Ge", 0.0105, 0.2311, 0.9987], ["Ge", 0.2303, 0.015, 0.0005], ["Ge", 0.9882, 0.7577, 0.9996], ["Ge", 0.2751, 0.4745, 0.9956], ["Ge", 0.4841, 0.2604, 0.0019], ["Ge", 0.7874, 0.9588, 0.9933], ["Ge", 0.5222, 0.732, 0.0001], ["Ge", 0.7339, 0.5195, 0.0043], ["Zr", 0.3437, 0.3932, 0.9015], ["Zr", 0.9963, 0.276, 0.5122], ["O", 0.4773, 0.5132, 0.886], ["O", 0.2364, 0.2973, 0.6296], ["O", 0.7685, 0.8752, 0.5701], ["O", 0.4615, 0.2741, 0.876], ["Zr", 0.5523, 0.5709, 0.7517], ["Dy", 0.0119, 0.4855, 0.5833], ["O", 0.7669, 0.0023, 0.8585], ["Dy", 0.3765, 0.8776, 0.9019], ["Dy", 0.6291, 0.1225, 0.9054], ["O", 0.719, 0.218, 0.6418], ["Zr", 0.0968, 0.3423, 0.6702], ["Dy", 0.4777, 0.7979, 0.6528], ["O", 0.153, 0.6213, 0.478], ["O", 0.2436, 0.0128, 0.8603], ["N", 0.4889, 0.4274, 0.7136], ["O", 0.854, 0.893, 0.475], ["O", 0.7582, 0.2193, 0.719], ["Zr", 0.119, 0.8952, 0.8403], ["O", 0.0911, 0.312, 0.568], ["O", 0.8598, 0.2451, 0.5543], ["Zr", 0.8435, 0.3614, 0.7539], ["Zr", 0.5262, 0.2408, 0.5286], ["Dy", 0.8919, 0.8716, 0.632], ["O", 0.3893, 0.1306, 0.5329], ["O", 0.5513, 0.1367, 0.7116], ["O", 0.6118, 0.4368, 0.6316], ["Dy", 0.1169, 0.1362, 0.9084], ["N", 0.3827, 0.0005, 0.6582], ["Zr", 0.0174, 0.857, 0.7416], ["Zr", 0.5996, 0.3854, 0.8419], ["N", 0.0254, 0.0067, 0.7922], ["Zr", 0.254, 0.2335, 0.5669], ["O", 0.6962, 0.4646, 0.7847], ["O", 0.2832, 0.7977, 0.5096], ["O", 0.2123, 0.2851, 0.8841], ["O", 0.0039, 0.7828, 0.8742], ["O", 0.5209, 0.9027, 0.5899], ["Dy", 0.8587, 0.3793, 0.9034], ["O", 0.7186, 0.514, 0.8675], ["Zr", 0.8867, 0.1575, 0.6677], ["N", 0.8896, 0.8523, 0.9683], ["O", 0.2496, 0.3726, 0.7054], ["N", 0.4173, 0.3398, 0.4721], ["O", 0.6404, 0.9149, 0.6695], ["Dy", 0.4031, 0.1216, 0.8307], ["Dy", 0.6229, 0.8783, 0.8249], ["O", 0.6052, 0.662, 0.6966], ["O", 0.62, 0.6659, 0.6038], ["Zr", 0.5176, 0.5123, 0.5776], ["O", 0.2156, 0.9697, 0.7218], ["Dy", 0.8131, 0.6165, 0.814], ["O", 0.4782, 0.2583, 0.6483], ["O", 0.5276, 0.9238, 0.5069], ["O", 0.5567, 0.1821, 0.9633], ["Dy", 0.7316, 0.8203, 0.7219], ["O", 0.2555, 0.7496, 0.8709], ["O", 0.1276, 0.6383, 0.5843], ["Zr", 0.654, 0.1238, 0.7653], ["O", 0.3159, 0.7012, 0.6784], ["O", 0.6607, 0.7101, 0.7828], ["O", 0.6294, 0.6241, 0.9798], ["O", 0.0766, 0.6762, 0.966], ["O", 0.991, 0.2889, 0.7247], ["Zr", 0.3721, 0.3964, 0.6548], ["O", 0.5534, 0.2436, 0.8], ["O", 0.7444, 0.0018, 0.941], ["O", 0.4405, 0.8511, 0.7264], ["O", 0.8293, 0.7154, 0.6672], ["Dy", 0.5659, 0.0676, 0.6345], ["O", 0.5058, 0.0005, 0.8734], ["N", 0.3645, 0.5402, 0.6093], ["O", 0.5093, 0.0131, 0.7871], ["Dy", 0.6145, 0.6457, 0.9053], ["O", 0.974, 0.2571, 0.9448], ["Zr", 0.623, 0.7893, 0.5527], ["O", 0.3257, 0.1541, 0.7634], ["O", 0.4974, 0.7454, 0.8593], ["O", 0.4846, 0.7749, 0.9478], ["Dy", 0.7962, 0.0581, 0.5448], ["O", 0.791, 0.4652, 0.9574], ["Zr", 0.0892, 0.3829, 0.8369], ["Zr", 0.2883, 0.7616, 0.7388], ["Dy", 0.1317, 0.1449, 0.7495], ["Dy", 0.119, 0.6314, 0.9024], ["O", 0.9431, 0.4518, 0.7972], ["Zr", 0.3766, 0.6232, 0.8369], ["Zr", 0.2935, 0.6616, 0.5619], ["O", 0.3144, 0.794, 0.599], ["O", 0.6962, 0.7207, 0.499], ["Zr", 0.7485, 0.3305, 0.592], ["O", 0.8743, 0.0572, 0.6164], ["O", 0.7117, 0.2753, 0.8777], ["O", 0.966, 0.0806, 0.502], ["O", 0.2239, 0.0653, 0.5876], ["N", 0.3865, 0.6467, 0.7733], ["O", 0.8991, 0.7568, 0.7676], ["O", 0.1147, 0.7217, 0.7155], ["Zr", 0.9006, 0.0957, 0.8285], ["O", 0.1754, 0.3126, 0.7893], ["O", 0.4665, 0.4674, 0.8069], ["Zr", 0.1569, 0.691, 0.6506], ["O", 0.7595, 0.4486, 0.7008], ["O", 0.2667, 0.9788, 0.9478], ["O", 0.8243, 0.4943, 0.6035], ["O", 0.1853, 0.2353, 0.4998], ["O", 0.1775, 0.8118, 0.7898], ["O", 0.9922, 0.0081, 0.8815], ["Zr", 0.4028, 0.0218, 0.7229], ["Zr", 0.196, 0.0021, 0.6495], ["N", 0.0903, 0.8567, 0.6414], ["O", 0.0877, 0.1346, 0.6768], ["Zr", 0.6153, 0.3152, 0.6868], ["O", 0.6309, 0.3867, 0.5459], ["O", 0.9396, 0.3022, 0.6389], ["O", 0.4706, 0.6445, 0.5387], ["O", 0.8994, 0.9425, 0.7008], ["O", 0.3795, 0.3594, 0.9726], ["O", 0.4073, 0.3405, 0.565], ["O", 0.8647, 0.2952, 0.4682], ["O", 0.0819, 0.5111, 0.6533], ["O", 0.243, 0.5001, 0.8558], ["O", 0.8073, 0.2156, 0.7949], ["O", 0.7315, 0.968, 0.7728], ["Dy", 0.3621, 0.9453, 0.5519], ["O", 0.7489, 0.7643, 0.8731], ["Zr", 0.7283, 0.579, 0.6532], ["N", 0.9969, 0.4594, 0.5115], ["Zr", 0.8628, 0.8831, 0.9], ["O", 0.1267, 0.1285, 0.9823], ["O", 0.9907, 0.2388, 0.8564], ["N", 0.6504, 0.1346, 0.4819], ["Dy", 0.3585, 0.3517, 0.7624], ["O", 0.0009, 0.494, 0.88], ["O", 0.6324, 0.1534, 0.5703], ["O", 0.2461, 0.5121, 0.9421]]}, "definitions": "The barrier for holes is the channel's valence edge less the insulator's, and that for electrons is the insulator's conduction edge less the channel's. By our own rule, the glass's valence edge passes over one filled level for every 20 anions, which in oxides usually puts it 0.2 to 0.7 eV under the highest, and with nitrogen can put it further. Its conduction edge passes over up to as many empty levels that are spread over fewer than ten atoms.", "run_times": ["r²SCAN and HSE06 on the channel's crystal in our DFT code (8 atoms): 44 s on 16 vCPUs (Intel Xeon).", "melt, quench and vibrations of the glass with PET-MAD, 6 runs (95 atoms): 856 to 985 s each on 4 vCPUs (Intel Xeon).", "r²SCAN relaxation of the glass in our DFT code, 6 runs (95 atoms): 174 to 399 s each on 16 vCPUs (AMD EPYC, Intel Xeon).", "levels of the glass in our DFT code, once with HSE06 and twice with dielectric-dependent PBE0, 6 runs (95 atoms): 285 to 389 s each on 16 vCPUs (AMD EPYC, Intel Xeon).", "melt and quench of the insulator on the channel with PET-MAD, 10 runs (225 atoms): 520 to 1,247 s each on 16 vCPUs (AMD EPYC, Intel Xeon).", "r²SCAN relaxation of the stack in our DFT code, 10 runs (225 atoms): 283 to 446 s each on 16 vCPUs (AMD EPYC)."]}